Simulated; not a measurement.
{"formula": "Ni2TeSe", "space_group": "Cm", "property": "optical response and colour of a metal", "method": {"name": "r²SCAN", "program": "dft", "known_error": "In our tests on 21 metals, its reflectance near 633 nm missed the measured one by 4 percentage points in the median, but by 19 to 28 in copper, TiN and AuAl₂, and in an earlier test by 38 in VN."}, "notes": ["The spectrum is that of independent particles, without local fields or spin–orbit coupling. The free electrons' damping isn't calculated, but taken as 0.1 eV. The transitions between bands are smeared by 0.1 eV, and their lifetimes, which would smooth peaks and dips, are left out.", "A reflectance is a flat surface's at normal incidence, and the colour is that of its mirror reflection in daylight. They and ε are means over polarisations. The film is free-standing and has that mean ε, and the sunlight is AM1.5G. The sphere is far smaller than the wavelength, and a value for a range is a mean over photon energy.", "The lowest plasmon is taken as the first energy at which ε₁ rises through zero with an ε₂ under 2, or under 5 if that zero is sharp. The strongest peak of energy loss can lie far higher. Over 8 eV ε₁ often grazes zero, so the plasmon can be many eV wide, and another zero could have counted. Its energy hasn't been tested against measurement."], "structure": {"cell": {"a": 12.769, "b": 4.002, "c": 6.601, "beta": 106.96}, "sites": [["Ni", "2a", 0, 0, 0], ["Ni", "2a", 0.206, 0, 0.0172], ["Ni", "2a", 0.4639, 0, 0.7662], ["Ni", "2a", 0.714, 0, 0.4716], ["Te", "2a", 0.4064, 0, 0.1003], ["Te", "2a", 0.6597, 0, 0.7965], ["Se", "2a", 0.1481, 0, 0.311], ["Se", "2a", 0.8978, 0, 0.6167]], "relaxed_in": "r²SCAN", "starting_structure": "a calculated one from the Alexandria database"}, "values": {"unscreened_plasma_energy_of_free_electrons_eV": 3.2, "least_unscreened_plasma_energy_over_polarisations_eV": 1.83, "polarisation_of_plasmon_and_onset": "in the direction in which the crystal conducts best", "lowest_plasmon_eV": 17.95, "interband_onset_eV": null, "reflectance_percent": {"450 nm": 51, "550 nm": 59, "633 nm": 65, "650 nm": 65}, "permittivity_at_633_nm": {"ε1": -8.6, "ε2": 11}, "interband_ε2": {"0.5 eV": 71, "0.75 eV": 53, "1 eV": 43, "1.25 eV": 32, "1.5 eV": 20, "2 eV": 10, "3 eV": 4.0, "5 eV": 6.4}, "plasmonic_quality_−ε1/ε2_at_633_nm": 0.78, "colour_CIELAB": {"L*": 82, "a*": 1, "b*": 8, "C*": 8}, "sunlight_absorbed_by_an_opaque_piece_percent": 36, "daylight_through_a_10_nm_film_percent": 41, "width_of_hyperbolic_range_eV": 0.0, "absorption_of_a_small_sphere_in_water_um2_per_um3": {"400 to 700 nm": 37, "700 to 1350 nm": 4.8}, "mean_interband_ε2_from_800_to_2500_nm": 42}, "ground_state": {"method": "r²SCAN", "program": "dft", "energy_above_hull_meV_per_atom": 74, "magnetic_order": "none"}, "notes_on_the_results": {"notes": ["The free electrons' plasma energy is 3.20 eV (4.7 along b, 2.3 at 51° from a and 1.8 at 34° from c). The plasmon is given for light polarised in the direction in which the crystal conducts best. That polarisation's ε₁ first rises through zero at 3.42 eV, but with an ε₂ of 2.5 that is too damped to count as a plasmon. With such a loss a zero counts only if its width is under a fifth of its energy, and this one's width is 0.73 eV. The lowest zero that is sharp, or has little loss, is the plasmon at 17.95 eV.", "Up to 8 eV, the mean ε₂ of the transitions between bands has a local peak of 6.7 at 4.8 eV. For light polarised in the direction in which the crystal conducts best, the ε₂ of the transitions between bands is already over 1 at 0.3 eV, the lowest energy that is looked at, so no onset is given. A clear window, in which it stays under 1 just above the plasmon, is looked for only where the plasmon lies under 5 eV.", "At 633 nm, depending on the polarisation, the reflectance runs from 62 to 67%, a contrast of 5 points.", "Between 0.5 and 5 eV, a small sphere of it in water absorbs with its most prominent peak at 3.12 eV, where its cross-section for each volume is 72 μm² per μm³ and ε is −2.0 + 3.1i for the polarisation that absorbs most. The sphere's plasmon needs ε₁ near −3.5 and a small ε₂.", "From 0.3 eV, the lowest energy that is looked at, to 1.08 eV, ε₁ is negative for one polarisation and positive for another, and that is the widest of several such stretches. But to count as hyperbolic it has to be larger in size than ε₂ in both, and no such range is 0.05 eV wide. Within that stretch it comes nearest at 0.30 eV, where ε is −162 + 178i along b and 63 + 127i at 14° from a."]}, "run_times": {"this_property": ["r²SCAN single point with independent-particle optics (8 atoms, 432 k-points, 137 bands, k·p interpolation between the k-points): 4.3 min on 4 vCPUs (AMD EPYC)."]}}